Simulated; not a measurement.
{"formula": "Cd3ZnTe4", "space_group": "P-43m", "property": "point defect", "of": {"defect": "Cd on Zn's site"}, "method": {"name": "r²SCAN+rVV10 supercell at one k-point, searched from several starting structures in PBEsol, corrected for its size, and set against HSE06's band edges, with the energies of the states that are stable or nearly so from a larger supercell of 96 atoms", "program": "VASP 6.6.1, with our DFT code for the band edges and the permittivity, and pydefect 0.10.1 for the correction", "known_error": "This sort of defect wasn't checked systematically, but donors' levels deeper than 0.1 eV were 0.4 eV from measured ones on average, and anion vacancies' 0.6 eV; formation energies were 0.5 eV off for Schottky and Frenkel pairs, nearly all in halides, and a like calculation of neutral oxygen vacancies was 0.8 eV off; those tests had no larger supercell."}, "notes": ["Charges from +2 to −2 were calculated, in a supercell of 48 atoms whose images lie 11.1 Å apart. There, at one mean-value k-point, away from Γ, VASP relaxed 15 defect structures with PBEsol, and then, with r²SCAN+rVV10, the best at each charge that the defect held. A relaxation stops, often at its first step in the second functional, once it is predicted to gain under 4 meV more in the first or 8 meV in the second, and that gain is counted. One that runs out of steps may have up to 50 meV left. The size correction (after Kumagai and Oba) uses a static permittivity of 10.5.", "An electron that might trap itself beside it wasn't sought. Only the nearest neighbours are listed, so longer bonds may be left out.", "The remaining notes are on the crystal's structure and ground state.", "The gap in r²SCAN+rVV10 is typically 20 to 30% too narrow, by our tests.", "With spin–orbit coupling a gap in r²SCAN+rVV10 is usually too narrow, so it needn't be nearer the real one than the gap without."], "caution": "Some of these results are doubtful; see the notes after them.", "structure": {"cell": {"a": 6.406}, "sites": [["Cd", "3c", 0, 0.5, 0.5], ["Zn", "1a", 0, 0, 0], ["Te", "4e", 0.2393, 0.2393, 0.2393]], "relaxed_in": "r²SCAN+rVV10", "starting_structure": "an ordered model of a disordered alloy, made by putting other elements into a structure from the Materials Project or the Crystallography Open Database and relaxing it with the learned potential PET-OMat"}, "values": {"host_band_gap_eV": 1.71, "stable_charges": [0], "transition_levels": [], "formation_energy_with_fermi_level_at_valence_band_top_eV": {"0": -0.04}, "formation_energy_with_fermi_level_in_mid_gap_eV": -0.04, "growth_for_these_energies": {"favours_the_defect": "most", "chemical_potentials_from_elements_at_0_K_eV": {"Cd": 0.0, "Zn": -0.04}, "in_equilibrium_with": ["the phases into which the crystal would decompose, in its place", "solid CdTe from the Materials Project", "solid ZnTe from the Materials Project"]}}, "ground_state": {"method": "r²SCAN+rVV10", "program": "our DFT code", "energy_above_hull_meV_per_atom": 8, "magnetic_order": "none"}, "notes_on_the_results": {"notes": ["Aligned by the mean electrostatic potential, HSE06's valence-band top lies 0.23 eV below r²SCAN+rVV10's, and its conduction-band bottom 0.20 eV above r²SCAN+rVV10's, whose gap is 1.28 eV with the supercell's settings. These values leave out spin–orbit coupling, which narrows the ground state's gap by 0.26 eV. Unless it is said below, a deep level stays put while those edges move, so its depth changes by that edge's shift.", "With r²SCAN+rVV10, VASP also relaxed the states that are stable or nearly so in a larger supercell, of 96 atoms whose images lie 15.7 Å apart, and corrected them likewise. That changed their energies by 0.00 eV at 0. The results include those changes, while the structures and any other state's energy are the first cell's. Counting from the valence-band top, the first cell alone gave no level in the gap.", "The defect is neutral at every Fermi level, with no level in the gap.", "At a charge of 0, it has 4 Te at 2.81 Å, where Zn had 4 Te at 2.66 Å.", "These energies put the crystal 8 meV per atom above its competing phases of other formulas, which is within the functional's error, so it is taken as level with them, which narrows the chemical potentials' range or fixes them.", "With the Fermi level at the valence-band top, the formation energy is 1.37 eV at a charge of +2. By these runs that charge is never stable, and in a larger cell the defect may not keep it.", "When neutral it costs about nothing, so it mixes freely with the host."]}, "run_times": {"this_property": ["Our DFT code, r²SCAN single point, 2 runs (8 atoms): 6 s (32 k-points) and 8 s (128 k-points) on 4 vCPUs (AMD EPYC).", "Our DFT code, r²SCAN single point with band energies, 3 runs (8 atoms): from 8 s (32 k-points, bands at 19 k-points) to 10 s (5×5×5 k-mesh, bands at 4 k-points) on 4 vCPUs (AMD EPYC), summing to 26 s.", "Our DFT code, HSE06 single point with band energies (8 atoms, 54 k-points, bands at 1 k-point): 37 s on 16 vCPUs (AMD EPYC).", "Our DFT code, r²SCAN DFPT Γ-point phonons, permittivity and Born charges with their ground state (8 atoms, 5×5×5 k-mesh, 7×7×7 k-mesh for the density and further k-points of its own for the field's response): 77 s on 16 vCPUs (AMD EPYC).", "pydefect, finite-size charge corrections, 13 runs: 2 to 3 s each on 4 vCPUs (AMD EPYC), summing to 27 s.", "Its runs, timed or not, include those on the perfect crystal, and any on an element, but not those behind its hull of competing phases."]}}